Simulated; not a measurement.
{"formula": "Hf2ZrPdCu2Al3", "space_group": "Amm2", "property": "Bader charges", "method": {"name": "r²SCAN, with Bader's analysis of the density", "program": "our DFT code", "known_error": "In our tests on over 100 crystals, our DFT code's and VASP's mean charges of an element differed by 0.01 e in the median, and by about 0.3 e at most, in perchlorates, where our DFT code's match a calculation with all the electrons."}, "notes": ["A Bader charge is not an oxidation state: in a salt it's usually smaller, and in an alloy it also counts how the atoms share the space.", "Our own script averages the atoms' charges, and gives any maximum of the density on a bond between two like atoms of a non-metal or metalloid to those atoms.", "Electrons between the atoms, as in an electride, count as an atom's unless the density has a maximum there.", "The values leave out spin–orbit coupling."], "structure": {"cell": {"a": 4.044, "b": 11.36, "c": 6.51}, "sites": [["Hf", "4d", 0, 0.2117, 0], ["Zr", "2a", 0, 0, 0.3643], ["Pd", "2a", 0, 0, 0.7932], ["Cu", "4e", 0.5, 0.1685, 0.2869], ["Al", "2b", 0.5, 0, 0.0389], ["Al", "4e", 0.5, 0.1245, 0.6624]], "relaxed_in": "r²SCAN", "starting_structure": "a calculated one from the Open Quantum Materials Database"}, "values": {"mean_charges_e": {"Hf": 1.5, "Zr": 1.49, "Pd": -3.2, "Cu": -2.3, "Al": 1.1}, "mean_basin_volumes_Å3": {"Hf": 15.1, "Zr": 14.9, "Pd": 28.4, "Cu": 22.4, "Al": 10.4}}, "ground_state": {"method": "r²SCAN", "program": "our DFT code", "energy_above_hull_meV_per_atom": 0, "magnetic_order": "none"}, "run_times": {"this_property": ["Our DFT code, r²SCAN single point with Bader charges (9 atoms, 648 k-points): 75 s on 4 vCPUs (AMD EPYC)."]}}